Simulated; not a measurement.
{"formula": "C6H8MnO4S2", "space_group": "P2_12_12", "property": "band gap and magnetic moments under pressure", "method": {"name": "r²SCAN+rVV10, from cells of slightly less and more volume with the shape and atoms relaxed, at 0 K", "program": "dft", "known_error": "In our tests of r²SCAN on nine mostly stiff crystals without moments, the gap's dE/d ln V was on average 1.0 eV from the measured one and its dE/dP 7 meV per GPa, though a soft crystal's error per GPa can be many times that, and those tests say nothing of a magnet's slopes."}, "notes": ["Its molecules, chains or layers are only weakly bound to one another, so the modulus, and any slope per GPa, is rough.", "The remaining notes are on the crystal's structure and ground state.", "Without a U, the gap in r²SCAN+rVV10 of a compound with moments on an open d shell can be several times too narrow.", "r²SCAN+rVV10 can choose the wrong magnetic order, or give one to a crystal that really has none."], "structure": {"cell": {"a": 5.537, "b": 9.276, "c": 8.091}, "sites": [["Mn", "2a", 0, 0, 0.0146], ["H", "4c", 0.0141, 0.2916, 0.4046], ["H", "4c", 0.162, 0.6214, 0.2539], ["H", "4c", 0.1774, 0.9315, 0.5487], ["H", "4c", 0.2422, 0.0815, 0.4236], ["C", "4c", 0.0528, 0.7171, 0.2777], ["C", "4c", 0.1338, 0.9832, 0.431], ["C", "4c", 0.16, 0.2887, 0.1579], ["O", "4c", 0.2061, 0.1866, 0.0619], ["O", "4c", 0.2205, 0.9046, 0.834], ["S", "4c", 0.2464, 0.8731, 0.2623]], "relaxed_in": "r²SCAN+rVV10", "starting_structure": "a measured one from the Crystallography Open Database"}, "values": {"gap_slope_with_pressure_meV_per_GPa": -70.1, "gap_slope_with_log_volume_eV": 1.48, "least_direct_gap_slope_with_log_volume_eV": 1.46, "log_moment_slope_with_log_volume": 0.01, "hydrostatic_bulk_modulus_GPa": 21.1}, "ground_state": {"method": "r²SCAN+rVV10", "program": "dft", "energy_above_hull_meV_per_atom": 157, "band_gap_eV": 3.12, "magnetic_order": "antiferromagnetic"}, "notes_on_the_results": {"notes": ["With 2% less and more volume (steps of 0.02 in ln V), and the shape and atoms relaxed, in the same magnetic order, the pressure changes by +0.46 and −0.38 GPa, which is a bulk modulus of 21.1 GPa. Each 1% of volume changes a by 0.73%, b by −0.03% and c by 0.30%.", "The r²SCAN+rVV10 gap changes by −31 meV when squeezed and by +28 meV when stretched, so dE/d ln V is 1.48 eV and dE/dP is −70.1 meV per GPa.", "The least direct gap changes by −31 meV when squeezed and by +27 meV when stretched, so its dE/d ln V is 1.46 eV and its dE/dP is −69.2 meV per GPa.", "The integral of the spin density's size, which is 0.24 μB per atom, changes by −0.03% when squeezed and by +0.02% when stretched, so d ln m/d ln V is 0.01.", "The remaining notes are on the crystal's structure and ground state.", "Its volume ends 5% smaller than in the measured structure from which it began. The calculation leaves out thermal and zero-point expansion."]}, "run_times": {"this_property": ["r²SCAN+rVV10 relaxation in a fixed cell, 6 runs (42 atoms, 90 k-points, spin-polarised): from 56 s (2 steps) to 2.2 min (8 steps) on 16 vCPUs (AMD EPYC), summing to 9.8 min.", "r²SCAN+rVV10 single point with band energies, 3 runs (42 atoms, 90 k-points, spin-polarised): from 55 s (bands at 60 k-points) to 69 s (bands at 59 k-points) on 16 vCPUs (AMD EPYC), summing to 3.1 min.", "Together these used 3.4 vCPU-hours."]}}